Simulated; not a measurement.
{"material": "HfO2 with Zr on 50% of the cation sites, with the dopants filling adjacent cation planes in turn, normal to the polar phase's c axis, stress-free", "wanted": "its permittivity, stiffness and piezoelectric constants", "series": ["HfO2 with n Zr on cation sites, in a cell of 32 formula units, with the dopants filling adjacent cation planes in turn, normal to the polar phase's c axis, stress-free: the number n changes", "HfO2 with 16 Zr on cation sites, in a cell of 32 formula units, stress-free: the dopants' arrangement changes"], "method": "Plane-wave PAW DFT in our DFT code, at 0 K, in a neutral periodic cell of 32 formula units, Hf16Zr16O64, with a smooth cutoff centred at 570 eV (510 in HSE06). Structures were searched with the learned potential PET-MAD, and relaxed on the forces of r²SCAN+rVV10. The search for the tetragonal phase leans against forms in which Hf and Zr lose their eighth bond, so such a form can lie lower. The cell's edges are relaxed and its angles held, but for the monoclinic one. Values in r²SCAN, PBEsol, LDA and HSE06 are each relaxed again in that functional, on its own lattice. Gaps are between the last filled and the first empty level on four k-points that include Γ, after a search for lower electronic states. Optical permittivities and Born charges are by perturbation theory, on k-points that our DFT code refines. The ions' harmonic response, the stiffness and the Berry phases are by finite differences on the k-point (¼, ¼, ¼), and in HSE06 on those four points.", "definitions": "Permittivities are relative and at fixed strain, stiffnesses are at fixed field, and piezoelectric constants are the proper ones. All are those of one domain, with no part from moving walls, hopping defects or a change of phase. Axes 1, 2 and 3 are x, y and z, which lie along or near each cell's a, b and c. In the polar phase a is the long axis, and c points along the polarisation as counted from the fluorite structure. The tetragonal phase has a cell like the fluorite's, and its fourfold axis is that of its largest shift, which is usually a. d33f is along c, with the plane across it clamped. A mean is a third of the trace. The effective polar frequency is that at which one vibration with all the Born charges' strength would give the ions' part of the permittivity. The shifts are means along axis 3, for a field or a strain along it, and linearity is tested only there. Coordinations are Hoppe's effective ones.", "known_errors": ["Mean errors of r²SCAN+rVV10 against measurements at room temperature, with marks that were set beforehand: monoclinic and polar fluorites' static permittivity, 17% on 4 values (mark 25%); bulk yttria-stabilised zirconia's static permittivity, 21% on 4 values (mark 20%) and 44% on 1 change with doping, which misses; doped tetragonal and cubic films' static permittivity, 41% on 6 values (mark 25%), which misses; yttria-stabilised zirconia's optical permittivity, 9% on 1 value (mark 10%).", "For HfO2 and its alloys alone, the sizes were off by these amounts: static permittivity −31 to +145% (8 values).", "For ZrO2 and its alloys alone, the sizes were off by these amounts: static permittivity −11 to +27% (6 values); optical permittivity +9% (1 value).", "Laboratories differ by up to about half on these permittivities. Stiffnesses, piezoelectric constants, strained films and uncompensated vacancies weren't checked against measurements.", "Against denser k-meshes, in one or two doped cells, the semilocal permittivities, stiffnesses and e33 moved by 0.2% at most, and the shears' e by under 2%, but the one k-point splits tetragonal HfO2's two equal principal values by up to 6%.", "In 16 polar cells VASP, along our DFT code's patterns of shifts, differed on average by 2.9% in the ions' part of ε33, 3.7% in e33 and 0.6% in C33.", "In 3 doped hafnias, the standard deviation between two or three quasi-random arrangements was 0 to 2% in the monoclinic phase's mean static permittivity, 1 to 5% in the polar one's, 18 to 39% in the tetragonal one's and 7 to 43% in e33.", "In 5 doped zirconias, the standard deviation between two or three quasi-random arrangements was 0 to 1% in the monoclinic phase's mean static permittivity, 1 to 10% in the polar one's, 2 to 7% in the tetragonal one's and 3 to 32% in e33."], "doubts": ["Some of these results are doubtful; see the notes after them."], "phases": {"polar orthorhombic (Pca2₁)": {"mean_static_permittivity": {"r²SCAN+rVV10": 22.9, "r²SCAN": 23.6, "PBEsol": 24.2, "LDA": 22.7, "HSE06": 22.6}, "static_permittivity_11_22_33": {"r²SCAN+rVV10": [20.0, 24.9, 23.7], "r²SCAN": [20.5, 25.9, 24.5], "PBEsol": [21.3, 26.8, 24.5], "LDA": [20.1, 25.1, 23.0], "HSE06": [19.7, 24.6, 23.6]}, "mean_optical_permittivity": {"r²SCAN+rVV10": 4.9, "r²SCAN": 4.88, "PBEsol": 5.33, "LDA": 5.33, "HSE06": 4.56}, "e33_C_per_m2": {"r²SCAN+rVV10": -1.51, "r²SCAN": -1.37, "PBEsol": -1.44, "LDA": -1.6, "HSE06": -1.35}, "e31_C_per_m2": {"r²SCAN+rVV10": -1.6, "r²SCAN": -1.87, "PBEsol": -1.54, "LDA": -1.23, "HSE06": -1.91}, "e32_C_per_m2": {"r²SCAN+rVV10": -1.64, "r²SCAN": -1.65, "PBEsol": -1.58, "LDA": -1.52, "HSE06": -1.58}, "e15_C_per_m2": {"r²SCAN+rVV10": -0.24, "r²SCAN": -0.3, "PBEsol": -0.24, "LDA": -0.17, "HSE06": -0.31}, "e24_C_per_m2": {"r²SCAN+rVV10": 0.69, "r²SCAN": 0.69, "PBEsol": 0.74, "LDA": 0.75, "HSE06": 0.6}, "d33_pm_per_V": {"r²SCAN+rVV10": -2.3, "r²SCAN": -1.7, "PBEsol": -2.3, "LDA": -3.0, "HSE06": -1.7}, "d31_pm_per_V": {"r²SCAN+rVV10": -2.4, "r²SCAN": -3.6, "PBEsol": -2.4, "LDA": -1.1, "HSE06": -3.9}, "d32_pm_per_V": {"r²SCAN+rVV10": -2.4, "r²SCAN": -2.2, "PBEsol": -2.4, "LDA": -2.3, "HSE06": -1.9}, "d15_pm_per_V": {"r²SCAN+rVV10": -2.5, "r²SCAN": -3.3, "PBEsol": -2.7, "LDA": -1.8, "HSE06": -3.5}, "d24_pm_per_V": {"r²SCAN+rVV10": 7.4, "r²SCAN": 7.5, "PBEsol": 8.5, "LDA": 8.2, "HSE06": 6.3}, "d33f_pm_per_V": {"r²SCAN+rVV10": -3.86, "r²SCAN": -3.46, "PBEsol": -3.81, "LDA": -4.13, "HSE06": -3.31}, "C11_C22_C33_GPa": {"r²SCAN+rVV10": [397, 405, 391], "r²SCAN": [373, 403, 395], "PBEsol": [381, 388, 377], "LDA": [419, 407, 388], "HSE06": [370, 415, 407]}, "C23_C13_C12_GPa": {"r²SCAN+rVV10": [131, 116, 154], "r²SCAN": [130, 107, 143], "PBEsol": [129, 116, 151], "LDA": [137, 133, 171], "HSE06": [133, 105, 141]}, "C44_C55_C66_GPa": {"r²SCAN+rVV10": [93, 95, 135], "r²SCAN": [92, 89, 130], "PBEsol": [87, 89, 128], "LDA": [92, 98, 138], "HSE06": [95, 88, 130]}, "Hill_bulk_and_shear_moduli_GPa": {"r²SCAN+rVV10": [221, 116], "r²SCAN": [214, 113], "PBEsol": [215, 109], "LDA": [232, 115], "HSE06": [216, 115]}, "gap_eV": {"r²SCAN+rVV10": 4.5, "r²SCAN": 4.5, "PBEsol": 3.96, "LDA": 3.98, "HSE06": 5.66}, "lattice_constants_A": {"r²SCAN+rVV10": [5.25, 5.04, 5.063], "r²SCAN": [5.267, 5.05, 5.079], "PBEsol": [5.242, 5.034, 5.056], "LDA": [5.198, 4.997, 5.014], "HSE06": [5.256, 5.046, 5.072]}, "what_explains_them_in_r²SCAN+rVV10": {"volume_per_cation_site_A3": 33.49, "density_g_per_cm3": 8.272, "by_element": {"Zr": {"coordination": 6.8, "bond_A": 2.145, "bader_charge_e": 2.69, "mean_born_charge_e": 5.33, "shift_against_O_pm_per_MV_per_cm": 0.77, "shift_against_O_pm_per_percent_of_strain": -1.13}, "Hf": {"coordination": 6.8, "bond_A": 2.134, "bader_charge_e": 2.73, "mean_born_charge_e": 5.25, "shift_against_O_pm_per_MV_per_cm": 0.74, "shift_against_O_pm_per_percent_of_strain": -1.08}, "O": {"coordination": 3.4, "bond_A": 2.138, "bader_charge_e": -1.36, "mean_born_charge_e": -2.65}}, "anions'_mean_polar_shift_A": 0.288, "effective_polar_frequency_per_cm": 310, "ions'_part_of_the_permittivity_33": {"linear": 18.9, "between fields of ±1 MV/cm": 18.9}, "with_the_ions_clamped": {"e33_C_per_m2": 0.64, "C33_GPa": 439}, "ions'_part_of_e33_C_per_m2": {"linear": -2.15, "between strains of ±0.5%": -2.16}}}, "tetragonal (P4₂/nmc)": {"mean_static_permittivity": {"r²SCAN+rVV10": 60.4, "r²SCAN": 77.5, "PBEsol": 63.8, "LDA": 46.6, "HSE06": 63.2}, "static_permittivity's_principal_values": {"r²SCAN+rVV10": [17.5, 80.1, 83.7], "r²SCAN": [17.4, 104.5, 110.7], "PBEsol": [18.8, 84.3, 88.2], "LDA": [19.1, 59.3, 61.2], "HSE06": [17.7, 84.9, 86.9]}, "mean_optical_permittivity": {"r²SCAN+rVV10": 4.94, "r²SCAN": 4.91, "PBEsol": 5.38, "LDA": 5.41, "HSE06": 4.6}, "Hill_bulk_and_shear_moduli_GPa": {"r²SCAN+rVV10": [202, 76]}, "gap_eV": {"r²SCAN+rVV10": 4.82, "r²SCAN": 4.83, "PBEsol": 4.23, "LDA": 4.15, "HSE06": 5.96}, "lattice_constants_A": {"r²SCAN+rVV10": [5.188, 5.064, 5.064], "r²SCAN": [5.213, 5.075, 5.075], "PBEsol": [5.173, 5.057, 5.057], "LDA": [5.107, 5.017, 5.017], "HSE06": [5.194, 5.066, 5.066]}, "share_of_Hf_and_Zr_with_eight_bonds_of_those_that_vacancies_allow": {"r²SCAN+rVV10": 1.0, "r²SCAN": 1.0, "PBEsol": 1.0, "LDA": 1.0, "HSE06": 1.0}, "what_explains_them_in_r²SCAN+rVV10": {"volume_per_cation_site_A3": 33.26, "density_g_per_cm3": 8.33, "by_element": {"Zr": {"coordination": 6.7, "bond_A": 2.155, "bader_charge_e": 2.7, "mean_born_charge_e": 5.39, "shift_against_O_pm_per_MV_per_cm": 2.98}, "Hf": {"coordination": 6.6, "bond_A": 2.14, "bader_charge_e": 2.74, "mean_born_charge_e": 5.34, "shift_against_O_pm_per_MV_per_cm": 3.2}, "O": {"coordination": 3.3, "bond_A": 2.148, "bader_charge_e": -1.36, "mean_born_charge_e": -2.68}}, "anions'_mean_tetragonal_shift_along_a_b_c_A": [0.26, 0.0, 0.0], "effective_polar_frequency_per_cm": 178, "ions'_part_of_the_permittivity_33": {"linear": 78.3, "between fields of ±1 MV/cm": 77.3}}}, "monoclinic (P2₁/c)": {"mean_static_permittivity": {"r²SCAN+rVV10": 18.5, "r²SCAN": 18.8, "PBEsol": 19.4, "LDA": 18.5, "HSE06": 18.1}, "static_permittivity's_principal_values": {"r²SCAN+rVV10": [15.1, 19.3, 21.1], "r²SCAN": [15.5, 19.5, 21.4], "PBEsol": [15.9, 20.1, 22.2], "LDA": [15.0, 19.1, 21.2], "HSE06": [15.2, 18.6, 20.4]}, "mean_optical_permittivity": {"r²SCAN+rVV10": 4.74, "r²SCAN": 4.7, "PBEsol": 5.13, "LDA": 5.14, "HSE06": 4.39}, "Hill_bulk_and_shear_moduli_GPa": {"r²SCAN+rVV10": [180, 99]}, "gap_eV": {"r²SCAN+rVV10": 4.29, "r²SCAN": 4.28, "PBEsol": 3.71, "LDA": 3.71, "HSE06": 5.42}, "lattice_constants_A": {"r²SCAN+rVV10": [5.274, 5.108, 5.209], "r²SCAN": [5.314, 5.135, 5.201], "PBEsol": [5.283, 5.112, 5.194], "LDA": [5.227, 5.066, 5.162], "HSE06": [5.312, 5.138, 5.186]}, "what_explains_them_in_r²SCAN+rVV10": {"angles_deg": [90.0, 90.0, 99.2], "volume_per_cation_site_A3": 34.63, "density_g_per_cm3": 8.0, "by_element": {"Zr": {"coordination": 6.7, "bond_A": 2.14, "bader_charge_e": 2.68, "mean_born_charge_e": 5.24, "shift_against_O_pm_per_MV_per_cm": 0.52}, "Hf": {"coordination": 6.7, "bond_A": 2.128, "bader_charge_e": 2.72, "mean_born_charge_e": 5.2, "shift_against_O_pm_per_MV_per_cm": 0.52}, "O": {"coordination": 3.4, "bond_A": 2.135, "bader_charge_e": -1.35, "mean_born_charge_e": -2.61}}, "effective_polar_frequency_per_cm": 348, "ions'_part_of_the_permittivity_33": {"linear": 14.4, "between fields of ±1 MV/cm": 14.4}}}}, "changes": {"from": "HfO2 with Zr on 50% of the cation sites, stress-free", "the polar phase's mean static permittivity": {"r²SCAN+rVV10": 0.0, "r²SCAN": 0.0, "PBEsol": 0.0, "LDA": 0.0, "HSE06": -0.1, "methods_agree_on_the_sign": "too close to tell"}, "the polar phase's e33, in C/m²": {"r²SCAN+rVV10": 0.01, "r²SCAN": 0.0, "PBEsol": 0.0, "LDA": 0.01, "HSE06": 0.0, "methods_agree_on_the_sign": "too close to tell"}, "the polar phase's d33 with its plane clamped, in pm/V": {"r²SCAN+rVV10": 0.03, "r²SCAN": 0.02, "PBEsol": 0.01, "LDA": 0.03, "HSE06": 0.01, "methods_agree_on_the_sign": "too close to tell"}, "the tetragonal phase's mean static permittivity": {"r²SCAN+rVV10": 0.1, "r²SCAN": -0.5, "PBEsol": 0.3, "LDA": 0.4, "HSE06": 0.2, "methods_agree_on_the_sign": "too close to tell"}, "the monoclinic phase's mean static permittivity": {"r²SCAN+rVV10": 0.0, "r²SCAN": 0.0, "PBEsol": 0.0, "LDA": 0.0, "HSE06": 0.0, "methods_agree_on_the_sign": "too close to tell"}}, "r²SCAN+rVV10_structure_of_the_polar_phase": {"cell_A": [[10.5, 0.0, 0.0], [0.0, 10.079, 0.0], [0.0, 0.0, 10.127]], "fractional_positions": {"Zr": "0.9845 0.9914 0.0010; 0.0151 0.7585 0.7493; 0.9845 0.4914 0.0010; 0.0151 0.2585 0.7493; 0.7651 0.9915 0.7493; 0.7345 0.7586 0.0010; 0.7651 0.4915 0.7493; 0.7345 0.2586 0.0010; 0.4845 0.9914 0.0010; 0.5151 0.7585 0.7493; 0.4845 0.4914 0.0010; 0.5151 0.2585 0.7493; 0.2651 0.9915 0.7493; 0.2345 0.7586 0.0010; 0.2651 0.4915 0.7493; 0.2345 0.2586 0.0010", "Hf": "0.9839 0.9913 0.4991; 0.0165 0.7588 0.2508; 0.9839 0.4913 0.4991; 0.0165 0.2588 0.2508; 0.7666 0.9912 0.2508; 0.7338 0.7587 0.4991; 0.7666 0.4912 0.2508; 0.7338 0.2587 0.4991; 0.4839 0.9913 0.4991; 0.5165 0.7588 0.2508; 0.4839 0.4913 0.4991; 0.5165 0.2588 0.2508; 0.2666 0.9912 0.2508; 0.2338 0.7587 0.4991; 0.2666 0.4912 0.2508; 0.2338 0.2587 0.4991", "O": "0.8660 0.8556 0.8747; 0.8831 0.8557 0.6231; 0.8672 0.8550 0.3747; 0.8838 0.8551 0.1263; 0.9338 0.5895 0.8190; 0.8177 0.5906 0.5673; 0.9344 0.5891 0.3183; 0.8143 0.5882 0.0699; 0.8660 0.3556 0.8747; 0.8831 0.3557 0.6231; 0.8672 0.3550 0.3747; 0.8838 0.3551 0.1263; 0.9338 0.0895 0.8190; 0.8177 0.0906 0.5673; 0.9344 0.0891 0.3182; 0.8143 0.0882 0.0699; 0.6160 0.8944 0.8747; 0.6331 0.8943 0.6231; 0.6172 0.8950 0.3747; 0.6338 0.8949 0.1263; 0.6838 0.6605 0.8189; 0.5677 0.6594 0.5673; 0.6844 0.6608 0.3181; 0.5642 0.6619 0.0699; 0.6160 0.3944 0.8747; 0.6331 0.3943 0.6231; 0.6172 0.3950 0.3747; 0.6338 0.3949 0.1263; 0.6838 0.1605 0.8189; 0.5677 0.1594 0.5673; 0.6844 0.1609 0.3181; 0.5642 0.1619 0.0699; 0.3660 0.8556 0.8747; 0.3831 0.8557 0.6231; 0.3672 0.8550 0.3747; 0.3838 0.8551 0.1263; 0.4338 0.5895 0.8190; 0.3177 0.5906 0.5673; 0.4344 0.5891 0.3183; 0.3143 0.5882 0.0699; 0.3660 0.3556 0.8747; 0.3831 0.3557 0.6231; 0.3672 0.3550 0.3747; 0.3838 0.3551 0.1263; 0.4338 0.0895 0.8190; 0.3177 0.0906 0.5673; 0.4344 0.0891 0.3183; 0.3143 0.0881 0.0699; 0.1160 0.8944 0.8747; 0.1331 0.8943 0.6231; 0.1172 0.8950 0.3747; 0.1338 0.8949 0.1263; 0.1838 0.6605 0.8189; 0.0677 0.6594 0.5673; 0.1844 0.6608 0.3181; 0.0642 0.6619 0.0699; 0.1160 0.3944 0.8747; 0.1331 0.3943 0.6231; 0.1172 0.3950 0.3747; 0.1338 0.3949 0.1263; 0.1838 0.1605 0.8189; 0.0677 0.1594 0.5673; 0.1844 0.1609 0.3181; 0.0642 0.1619 0.0699"}}, "notes_on_the_results": {"doubts": ["The methods disagree widely on the tetragonal phase's mean static permittivity: from 46.6 to 77.5."]}, "run_times": ["one phase's search with PET-MAD, and its r²SCAN+rVV10 relaxations in our DFT code, 6 runs (96 atoms): 181 to 396 s each on 8 vCPUs (Intel Xeon).", "r²SCAN+rVV10 relaxations and responses to fields and strains, for 3 phases, in our DFT code (96 atoms): 7,974 s on 16 vCPUs (AMD EPYC 9755).", "the phases relaxed again in r²SCAN, in our DFT code, with steps from PET-MAD (96 atoms): 171 s on 8 vCPUs (Intel Xeon).", "r²SCAN relaxations and responses to fields and strains, for 3 phases, in our DFT code (96 atoms): 4,107 s on 16 vCPUs (AMD EPYC 9755).", "the phases relaxed again in PBEsol, in our DFT code, with steps from PET-MAD (96 atoms): 305 s on 8 vCPUs (Intel Xeon).", "PBEsol relaxations and responses to fields and strains, for 3 phases, in our DFT code (96 atoms): 3,641 s on 16 vCPUs (AMD EPYC 9755).", "the phases relaxed again in LDA, in our DFT code, with steps from PET-MAD (96 atoms): 264 s on 8 vCPUs (Intel Xeon).", "LDA relaxations and responses to fields and strains, for 3 phases, in our DFT code (96 atoms): 2,957 s on 16 vCPUs (AMD EPYC 9755).", "HSE06 relaxations and responses to fields and strains, for 3 phases, in our DFT code (96 atoms): 16,267 s on 16 vCPUs (AMD EPYC)."]}